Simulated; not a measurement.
{"formula": "Sr2Zn2O2SeS", "space_group": "P3m1", "property": "point defect", "of": {"defect": "F on O's site", "site": ["O", "1c", "2/3", "1/3", 0.9369]}, "method": {"name": "HSE06 supercell at one k-point, with the atoms held where r²SCAN left them after a search in PBEsol, and corrected for its size", "program": "VASP 6.6.1, with our DFT code for the band gap and the permittivities, and pydefect 0.10.1 for the correction"}, "notes": ["Charges from +1 to −1 were calculated, in a supercell of 56 atoms whose images lie 10.5 Å apart. There, at one mean-value k-point, away from Γ, VASP relaxed twelve defect structures with PBEsol, and then, with r²SCAN, the best at each charge that the defect held. A relaxation stops, often at its first step in the second functional, once it is predicted to gain under 4 meV more in the first or 8 meV in the second, and that gain is counted. One that runs out of steps may have up to 50 meV left. The size correction (after Kumagai and Oba) uses a static permittivity of 9.2 to 10.9 by axis. Of two sites it is on the one that is lowest at a charge of +1, by 0.02 eV in PBEsol. Its other charges were started only there, and on another site its levels may differ.", "Only the nearest neighbours are listed, so longer bonds may be left out.", "The remaining notes are on the crystal's structure and ground state.", "The gap in r²SCAN is typically 20 to 30% too narrow, by our tests."], "caution": "Some of these results are doubtful; see the notes after them.", "structure": {"cell": {"a": 3.968, "c": 11.684}, "sites": [["Sr", "1a", 0, 0, 0], ["Sr", "1b", "1/3", "2/3", 0.4887], ["Zn", "1c", "2/3", "1/3", 0.2643], ["Zn", "1c", "2/3", "1/3", 0.7754], ["O", "1c", "2/3", "1/3", 0.4257], ["O", "1c", "2/3", "1/3", 0.9369], ["Se", "1a", 0, 0, 0.6931], ["S", "1b", "1/3", "2/3", 0.1945]], "relaxed_in": "r²SCAN", "starting_structure": "a calculated one from the Open Quantum Materials Database"}, "values": {"host_band_gap_eV": 3.1, "stable_charges": [1, -1], "further_charges_may_be_stable": true, "transition_levels": [{"charges": "+1/-1", "above_valence_band_eV": 3.04, "below_conduction_band_eV": 0.06}]}, "ground_state": {"method": "r²SCAN", "program": "our DFT code", "energy_above_hull_meV_per_atom": 3, "magnetic_order": "none"}, "notes_on_the_results": {"notes": ["VASP then ran HSE06 on four of the defect's structures and on the perfect cell, with the atoms held. Those are the states that were stable in r²SCAN or might become so, and the hybrid hasn't tested any other charge. The valence-band top is the perfect cell's highest level, moved by r²SCAN's step from its k-point to the true top, and the gap of 3.1 eV is HSE06's by our DFT code.", "As the Fermi level rises through the gap, the defect's charge goes from +1 to −1. (+1/−1) lies 3.04 eV above the valence-band top and 0.06 eV below the conduction-band bottom. It takes more than one electron at once, but there the charge 0 lies 0.03 eV higher by a hydrogen-like estimate, so near that a negative U isn't shown.", "Counting from the valence-band top, the study from r²SCAN's energies, in the same gap, has (+1/−1) at 2.92 eV.", "At a charge of +1, it has 1 Zn at 2.20 Å and 3 Sr at 2.51 Å, where O had 1 Zn at 1.89 Å and 3 Sr at 2.41 Å. At a charge of −1, it has 1 Zn at 2.20 Å and 3 Sr at 2.41 Å, where O had 1 Zn at 1.89 Å and 3 Sr at 2.41 Å (of which 1 Zn is now 3.09 Å away), and lies 1.5 Å off the site.", "The level (+1/−1) lies so near the conduction-band bottom that the charge −1 may not be stable. HSE06 often makes so wide a gap too narrow, by a few tenths of an eV or, in the widest, by over 2 eV, so levels may lie further from one edge or both than is given, and one just inside the true gap may be missed."], "on_the_method": {"known_error": "Twenty donors' levels were 0.13 eV from measured ones on average, but the eight deeper than 0.1 eV were 0.3 off and the worst 1.2."}}, "run_times": {"this_property": ["Our DFT code, r²SCAN single point (8 atoms, 72 k-points): 7 s on 4 vCPUs (AMD EPYC).", "Our DFT code, HSE06 single point (8 atoms, 72 k-points): 36 s on 16 vCPUs (AMD EPYC).", "Our DFT code, r²SCAN single point with band energies (8 atoms, 144 k-points, bands at 4 k-points): 7 s on 4 vCPUs (AMD EPYC).", "Our DFT code, r²SCAN DFPT Γ-point phonons, permittivity and Born charges with their ground state (8 atoms, 144 k-points, further k-points of its own for the field's response): 40 s on 16 vCPUs (AMD EPYC).", "pydefect, finite-size charge corrections, 16 runs: 2 to 3 s each on 4 vCPUs, summing to 38 s.", "Its runs, timed or not, include those on the perfect crystal, and the semilocal search for the defect's structures."]}}